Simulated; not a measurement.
{"formula": "Ba2CaCr2O6", "space_group": "I4/mmm", "property": "magnetic ground state among collinear orders", "method": {"name": "r²SCAN+U (U = 1 eV on Cr)", "program": "dft", "known_error": "On oxides and halides with a U in our tests, it told rightly whether a magnet has a net moment or is an antiferromagnet in 158 of 184, missed measured ordered moments by 0.3 μB on average, and gave an order to 10 of 11 that really have none. Its competing phases and elements may have used any of our builds. Put on one zero, their energies agreed within 0.13 meV per atom in nine of ten, but about one magnetic run in fifty ended in another state."}, "notes": ["The moments are spins alone, and a site's is that within a sphere whose radius is about 0.4 of its atom's shortest bond.", "In our tests on oxides, the gap in r²SCAN with a U missed measured ones by 0.5 eV on average, and was about as often too wide as too narrow."], "caution": "Some of these results are doubtful; see the notes after them.", "values": {"magnetic_order": "antiferromagnetic", "kind_of_order_is_decided_in_this_method": true, "net_moment_μB_per_formula_unit": 0.0, "site_moments_μB": {"Cr": [2.34, -2.34]}, "list_of_orders": [{"order": "the ground state's order (spins opposed in all of the Cr–Cr pairs at 3.70 Å, none at 3.93 Å and all at 6.95 Å)", "energy_meV_per_magnetic_atom": -1.4}, {"order": "spins opposed in all of the Cr–Cr pairs at 3.70 Å, none at 3.93 Å and none at 6.95 Å", "energy_meV_per_magnetic_atom": -0.8}, {"order": "spins opposed in none of the Cr–Cr pairs at 3.70 Å, none at 3.93 Å and all at 6.95 Å", "energy_meV_per_magnetic_atom": -0.6}, {"order": "parallel spins", "energy_meV_per_magnetic_atom": 0}, {"order": "spins opposed in all of the Cr–Cr pairs at 3.70 Å, all at 3.93 Å and half at 6.95 Å", "energy_meV_per_magnetic_atom": 19.0}]}, "structure": {"cell": {"a": 3.926, "c": 20.15}, "sites": [["Ba", "4e", 0, 0, 0.1776], ["Ca", "2a", 0, 0, 0], ["Cr", "4e", 0, 0, 0.4081], ["O", "4e", 0, 0, 0.3141], ["O", "8g", 0, 0.5, 0.0758]], "relaxed_in": "r²SCAN+U (U = 1 eV on Cr)", "starting_structure": "a calculated one from the Open Quantum Materials Database"}, "ground_state": {"method": "r²SCAN+U", "program": "dft", "energy_above_hull_meV_per_atom": 39}, "notes_on_the_results": {"notes": ["By their coarse meshes of k-points, the list's energies can be several meV off.", "Spins are opposed in all of the Cr–Cr pairs at 3.70 Å and in none at 3.93 Å. The spins form alternating (001) layers, 3.7 to 6.4 Å apart. The pairs that O bridges at over 140° are Cr–O–Cr at 3.93 Å (161°), all parallel.", "This is the lowest state found from ten collinear starts. The list's distances and energies, per Cr, are from rougher runs with fewer k-points, on the structure relaxed from parallel spins. With the full k-points, and relaxed only where that promised a gain, this state lies 1.4 meV per Cr below parallel spins. Relaxing this order promised next to no gain, so its structure is the one to which the parallel start relaxed. The list leaves out further states, from +2.2 up."]}}